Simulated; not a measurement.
{"formula": "InGaSn6", "space_group": "P4/mmm", "property": "relaxed structure and formation energy", "method": {"name": "r²SCAN", "program": "dft", "known_error": "On alloys and other crystals with few anions or none in our tests, it missed measured formation enthalpies by 0.05 eV per atom and volumes by 1.5% on average. Its competing phases and elements may have used any of our builds. Put on one zero, their energies agreed within 0.13 meV per atom in nine of ten, but about one magnetic run in fifty ended in another state."}, "notes": ["A learned potential took the relaxation's first steps, and DFT finished it. No distortion of lower symmetry was looked for, except any that an order of spins or orbitals brings, so the crystal may be unstable against one.", "The values with spin–orbit coupling rest on a further run, with no atom moved. All the others leave it out.", "The hull is built from a list of measured and predicted phases of these elements, in the same method. Most of those were relaxed by a learned potential and then loosely by DFT, which in a few left the potential's cell as it was.", "The states at the Fermi level are averaged over about 0.1 eV.", "A label such as Sn1 counts that element's sites, in the structure's order.", "The formation energy is relative to tetragonal In, α-Ga and grey Sn.", "Our list of phases has no other structure of this formula, so none was compared.", "r²SCAN puts grey tin, the reference for Sn, about 0.1 eV per atom too far below white tin, the metal (against the real difference in Mehl et al., arXiv:2010.07168). So a metal's formation energy can be about 0.1 eV too high for each Sn atom, as our fit to measured intermetallics also finds, with a wide scatter. That changes its energy above the hull only where elemental Sn is a competing phase."], "values": {"formation_energy_eV_per_atom": 0.211, "energy_above_hull_meV_per_atom": 211, "cohesive_energy_eV_per_atom": 2.89, "band_gap_eV": 0.0, "states_at_fermi_level_per_eV_per_atom": 0.49, "unenhanced_sommerfeld_coefficient_mJ_per_K2_per_mol_of_atoms": 1.17, "density_g_per_cm3": 7.13, "volume_Å3_per_atom": 26.12, "magnetic_order": "none", "formation_energy_with_spin_orbit_eV_per_atom": 0.215, "band_gap_with_spin_orbit_eV": 0.0, "states_at_fermi_level_with_spin_orbit_per_eV_per_atom": 0.5, "dimensions_of_bonding": 3, "is_polar": false, "nearest_neighbours_Å": {"Ga–Sn": 3.21, "Sn–Sn": 3.21, "In–Sn": 3.3}, "neighbours": {"In": "12 Sn (8 at 3.30 and 4 at 3.54 Å) [cuboctahedron]", "Ga": "8 Sn at 3.21 Å", "Sn1": "8 Sn at 3.30 Å and 4 In at 3.54 Å [cuboctahedron]", "Sn2": "8 Sn at 3.21 Å", "Sn3": "2 Ga at 3.21 Å, 8 Sn (2 at 3.21, 2 at 3.30 and 4 at 3.54 Å) and 2 In at 3.30 Å"}, "lowest_mixture_of_other_formulas": [{"formula": "Sn", "share_of_atoms": 0.75}, {"formula": "Ga", "share_of_atoms": 0.125}, {"formula": "In", "share_of_atoms": 0.125}], "energy_above_that_mixture_meV_per_atom": 211}, "structure": {"cell": {"a": 5, "c": 8.36}, "sites": [["In", "1a", 0, 0, 0], ["Ga", "1b", 0, 0, 0.5], ["Sn", "1c", 0.5, 0.5, 0], ["Sn", "1d", 0.5, 0.5, 0.5], ["Sn", "4i", 0, 0.5, 0.2584]], "relaxed_in": "r²SCAN", "before_relaxation": {"source": "a calculated one from the Alexandria database", "space_group": "P4/mmm", "cell": {"a": 4.916, "c": 8.869}, "sites": [["In", "1a", 0, 0, 0], ["Ga", "1b", 0, 0, 0.5], ["Sn", "1c", 0.5, 0.5, 0], ["Sn", "1d", 0.5, 0.5, 0.5], ["Sn", "4i", 0, 0.5, 0.2601]]}}, "notes_on_the_results": {"notes": ["No moments survive from a start with parallel spins."]}, "run_times": {"relaxation_and_ground_state": ["The learned potential PET-MAD, first guess at the structure, which DFT may not use (8 atoms): 8 s on 4 vCPUs (AMD EPYC).", "r²SCAN single point, 3 runs (8 atoms): from 7 s (75 k-points, spin-polarised) to 11 s (150 k-points, spin-polarised, light settings) on 4 vCPUs (AMD EPYC), summing to 26 s.", "r²SCAN relaxation (8 atoms, 192 k-points, 11 steps): 23 s on 4 vCPUs (AMD EPYC).", "r²SCAN relaxation (8 atoms, 392 k-points, 5 steps): 10 s on 16 vCPUs (AMD EPYC).", "r²SCAN single point with band energies (8 atoms, 216 k-points, bands at 123 k-points): 7 s on 16 vCPUs (AMD EPYC).", "r²SCAN single point with density of states (8 atoms, 108 k-points, 864-point k-mesh for the density of states): 13 s on 4 vCPUs (AMD EPYC).", "r²SCAN+SOC single point with density of states (8 atoms, 108 k-points, 864-point k-mesh for the density of states): 20 s on 16 vCPUs (Intel Xeon).", "Together these used 15 vCPU-minutes."]}}